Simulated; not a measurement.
{"formula": "Cu2CdSnSeS3", "space_group": "Cm", "property": "elastic stiffness", "method": {"name": "r²SCAN, from the stresses under strains of about 1% with the atoms relaxed, at 0 K", "program": "dft", "known_error": "In our tests of r²SCAN on semiconductors and insulators without moments, the bulk modulus was typically 6% from the measured one (167 crystals), and the shear modulus 4%, mostly too high (57)."}, "notes": ["The constants are the independent ones, in Voigt's notation, with x along a and y in the plane of a and b.", "The first three moduli are a polycrystal's, as Hill's means of Reuss's and Voigt's bounds, and they give the sound speeds and the Debye temperature. The hydrostatic bulk modulus is a single crystal's, in the limit of zero pressure. The minimum conductivity is Cahill's estimate of what vibrations alone would carry in the same solid fully disordered, at high temperature, and isn't the crystal's.", "An elastically stable crystal can still have unstable vibrations.", "The values leave out spin–orbit coupling.", "The remaining notes are on the crystal's structure and ground state.", "r²SCAN puts Cu's and Ag's filled d levels too high, so such a compound's gap is typically 0.6 to 1.1 eV too narrow, and can close."], "values": {"bulk_modulus_GPa": 68.7, "shear_modulus_GPa": 24.6, "young_modulus_GPa": 65.8, "poisson_ratio": 0.34, "elastically_stable": true, "elastic_constants_GPa": {"C11": 115, "C12": 36.8, "C13": 57.6, "C22": 110, "C23": 58.8, "C33": 87.4, "C44": 32.9, "C55": 33.3, "C66": 14.3, "C15": -0.4, "C25": 0.5, "C35": 0.2, "C46": 0.0}, "density_g_per_cm3": 5.04, "hydrostatic_bulk_modulus_GPa": 68.7, "bulk_modulus_bounds_GPa": [68.7, 68.7], "shear_modulus_bounds_GPa": [22.4, 26.7], "universal_anisotropy_index": 0.96, "bulk_over_shear_modulus": 2.8, "young_moduli_along_x_y_z_GPa": [77.1, 70.1, 41.9], "linear_compressibilities_along_x_y_z_per_TPa": [4.54, 4.79, 5.23], "longitudinal_sound_speed_km_per_s": 4.49, "transverse_sound_speed_km_per_s": 2.21, "mean_sound_speed_km_per_s": 2.48, "debye_temperature_K": 264, "minimum_lattice_thermal_conductivity_W_per_m_K": 0.63}, "structure": {"cell": {"a": 7.983, "b": 7.986, "c": 6.79, "beta": 125.66}, "sites": [["Cu", "4b", 0, 0.2354, 0], ["Cd", "2a", 0.4931, 0, 0.4782], ["Sn", "2a", 0.9869, 0, 0.4844], ["Se", "2a", 0.3792, 0, 0.773], ["S", "2a", 0.8859, 0, 0.7622], ["S", "4b", 0.3524, 0.2596, 0.2079]], "relaxed_in": "r²SCAN", "starting_structure": "a calculated one from the Open Quantum Materials Database"}, "ground_state": {"method": "r²SCAN", "program": "dft", "energy_above_hull_meV_per_atom": 17, "magnetic_order": "none"}, "run_times": {"this_property": ["r²SCAN relaxation in a fixed cell for the elastic constants, 8 runs (8 atoms, 1,440 k-points): from 2.3 min (4 steps) to 6.5 min (5 steps) on 16 vCPUs (AMD EPYC), summing to 36 min."]}}